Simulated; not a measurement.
{"formula": "TiO2", "space_group": "I4_1/amd", "property": "point defect", "of": {"defect": "interstitial Pd"}, "method": {"name": "r²SCAN supercell at one k-point, searched from several starting structures in PBEsol, relaxed in VASP, given its energies by single points in our DFT code, corrected for its size, and set against HSE06's band edges, with VASP's changes of energy in a larger supercell of 144 atoms", "program": "VASP 6.6.1 for the supercells' structures, with our DFT code for their energies, our DFT code for the band edges and the permittivity, and pydefect 0.10.1 for the correction", "known_error": "Twenty-nine levels of Ti to Cu, nearly all in tetrahedral semiconductors, were 0.2 eV from measured ones on average, but both in gaps of over 3.5 eV were 0.8 too high; formation energies were 0.5 eV off for Schottky and Frenkel pairs, nearly all in halides, and a like calculation of neutral oxygen vacancies was 0.8 eV off; those tests had no larger supercell and no 4d or 5d guest. All those tests but the oxygen vacancies' had VASP's energies for the supercells, and not our DFT code's. The cells weren't relaxed again in our DFT code, which would usually change the energies only slightly. A capture's relaxation and emission peak are more sensitive to that."}, "notes": ["Charges from +4 to 0 were calculated, in a supercell of 72 atoms whose images lie 9.6 Å apart. There, at one mean-value k-point, away from Γ, VASP relaxed 17 defect structures with PBEsol, and then, with r²SCAN, the best at each charge that the defect held. A relaxation stops, often at its first step in the second functional, once it is predicted to gain under 4 meV more in the first or 8 meV in the second, and that gain is counted. One that runs out of steps may have up to 50 meV left. The size correction (after Kumagai and Oba) uses a static permittivity of 27 to 57 by axis.", "The remaining notes are on the crystal's structure and ground state.", "The gap in r²SCAN is typically 20 to 30% too narrow, by our tests."], "caution": "Some of these results are doubtful; see the notes after them.", "values": {"host_band_gap_eV": 3.64, "stable_charges": null, "transition_levels": [{"charges": "+4/+2", "above_valence_band_eV": 1.45, "below_conduction_band_eV": 2.19}, {"charges": "+2/+1", "above_valence_band_eV": null, "below_conduction_band_eV": null}, {"charges": "+1/0", "above_valence_band_eV": null, "below_conduction_band_eV": null}], "formation_energy_with_fermi_level_at_valence_band_top_eV": {"+4": -6.0, "+3": -4.12, "+2": -3.11, "+1": null, "0": 3.06}, "formation_energy_with_fermi_level_in_mid_gap_eV": 0.53, "growth_for_these_energies": {"favours_the_defect": "most", "chemical_potentials_from_elements_at_0_K_eV": {"Pd": 0.0}, "in_equilibrium_with": ["elemental Pd"]}, "unpaired_electrons": {"+4": 0, "+2": 0, "+1": null, "0": 0}, "capture_of_a_carrier": {"charge_before": 3, "captures": "hole", "zero_phonon_line_eV": 1.88, "relaxation_energy_eV": null, "mean_phonon_energy_meV": null, "huang_rhys_factor": null, "classical_barrier_to_nonradiative_capture_eV": null, "emission_peak_if_radiative_eV": null, "emission_width_at_300_K_eV": null}}, "structure": {"origin_choice": 2, "cell": {"a": 3.778, "c": 9.583}, "sites": [["Ti", "4a", 0, 0.75, 0.125], ["O", "8e", 0, 0.25, 0.0823]], "relaxed_in": "r²SCAN", "starting_structure": "a measured one from the Crystallography Open Database"}, "ground_state": {"method": "r²SCAN", "program": "our DFT code", "energy_above_hull_meV_per_atom": 0, "magnetic_order": "none"}, "notes_on_the_results": {"notes": ["Aligned by the mean electrostatic potential, HSE06's valence-band top lies 0.63 eV below r²SCAN's, and its conduction-band bottom 0.49 eV above r²SCAN's, whose gap is 2.51 eV with the supercell's settings. Unless it is said below, a deep level stays put while those edges move, so its depth changes by that edge's shift.", "The formation energies and levels are from single points in our DFT code with r²SCAN, at the same k-point, on the structures that VASP relaxed: the perfect cell's and the defect's at charges of +4, +3, +2, +1 and 0. The elements' energies are our DFT code's too, as the chemical potentials are. The structures, the spins, the orbitals that decide which states count, the changes in the larger supercell and the relaxation that follows a capture are VASP's. So are r²SCAN's own gap and band edges above, and the energy by which the perfect crystal traps a carrier, which therefore compares only roughly with the energies here.", "With r²SCAN, VASP also relaxed the states that are stable or nearly so in a larger supercell, of 144 atoms whose images lie 12.2 Å apart, and corrected them likewise. That changed their energies by +0.08 eV at +4, +0.11 eV at +3, +0.02 eV at +2, −0.02 eV at +1 and −0.03 eV at 0. The results include those changes, while the structures, the relaxation that follows a capture and any other state's energy are the first cell's.", "The level (+4/+2) takes more than one electron at once (negative U), and there the charge +3 lies 0.43 eV higher.", "At a charge of +2, it has 4 O at 2.00 Å. At a charge of +1, with one unpaired electron and 62% of the atoms' spin on one Pd, it has 4 O at 2.13 Å. At a charge of +4, it has 6 O at 1.96 to 2.02 Å. At a charge of 0, it has 4 O at 2.08 to 2.37 Å.", "At a charge of +3 the defect can capture a hole from the valence-band top, which frees 1.88 eV. The energy that the atoms then give to phonons is uncertain, since before they move the captured carrier may lie partly in a band, so it isn't given, and nor is what follows from it. Any error in HSE06's gap passes into these energies. This capture is at the level (+4/+3), 1.88 eV above the valence-band top and 1.76 eV below the conduction-band bottom. That isn't among the levels above, since the state at a charge of +3 misses being stable by 0.43 eV where it comes nearest. In that state, with one unpaired electron and 50% of the atoms' spin on one Pd, it has 4 O at 1.93 to 1.99 Å. Transitions within Pd's own d or f shells weren't calculated. The hole is taken from its band's edge, though by this method it first traps itself in this crystal, by 0.35 eV, which would lower the zero-phonon line by as much.", "Where Pd has a partly filled d or f shell, its levels are less sure, since r²SCAN misplaces such a shell. No run was made at a negative charge, since the search stops where PBEsol shows no level of the defect's own for more electrons, so such a state isn't ruled out.", "With the Fermi level near enough to the valence-band top its energy is below zero, so it would form until it had pushed the Fermi level back.", "The size correction reaches 1.6 eV in the first supercell, so the energy at a charge of +4 is less sure. No charge more positive than +4 was calculated, though it may reach one, so a level may be missing, and the formation energy too high. Each charge's spin was chosen at a k-point that splits degenerate levels, and in PBEsol unless another came close there, so a higher one may be the true one. Only its likeliest places were calculated, so a lower one may have been missed. Only the nearest neighbours are listed, so longer bonds may be left out. In such a compound of Ti, HSE06's gap may be too wide as well as too narrow, and the levels' depths err with it. The edges' error also passes into the formation energies of charged states, and of those with a shallow or localised carrier.", "The functionals r²SCAN and HSE06 agree that this defect can turn positive (a donor level), and that it is stable at a charge of +4, +2, +1 and 0. A level counts here however deep it is, and needn't dope the crystal. Further charges may be stable in each. Of the levels that can be compared, (+1/0) differs most: r²SCAN and HSE06 put it 89% and 96% of the way up their gaps, and differ by 7% of the gap. These results aren't independent: the hybrid starts from r²SCAN's structures and spins and tries no other charge, and r²SCAN takes HSE06's band edges. The defect wasn't calculated in DD-RSH-CAM. The programs differ too, since r²SCAN's energies are our DFT code's and a hybrid's are VASP's, which can account for part of any disagreement. In r²SCAN, the two programs put this defect's levels up to 0.06 eV apart, or 1.6% of the gap.", "At some charges this defect may be lower with a carrier that traps itself beside it, since such a trap wasn't sought at every charge. So the values that this is likeliest to change aren't given, and the others are for the structures that were found."]}, "run_times": {"this_property": ["Our DFT code, r²SCAN single point, 7 runs: from 3 s (6 atoms, 147 k-points) to 94 s (73 atoms, 1 k-point, spin-polarised, charged cell) on 4 vCPUs, summing to 5.4 min.", "Our DFT code, HSE06 single point with band energies (6 atoms, 147 k-points, bands at 5 k-points): 23 s on 16 vCPUs (AMD EPYC).", "Our DFT code, r²SCAN single point with band energies (6 atoms, 243 k-points, bands at 4 k-points): 7 s on 4 vCPUs (AMD EPYC).", "Our DFT code, r²SCAN DFPT Γ-point phonons, permittivity and Born charges with their ground state (6 atoms, 200 k-points, further k-points of its own for the field's response): 23 s on 4 vCPUs (Intel Xeon).", "pydefect, finite-size charge corrections, 26 runs: 2 to 4 s each on 4 vCPUs (AMD EPYC), summing to 62 s.", "Its runs, timed or not, include those on the perfect crystal, and any on an element, but not those behind its hull of competing phases."]}}